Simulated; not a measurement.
{"formula": "Sb2Se3", "space_group": "Fdd2", "property": "lattice thermal conductivity", "of": {"temperature_K": 300}, "method": {"name": "harmonic phonons by finite displacements in r²SCAN+rVV10", "program": "Our DFT code for the forces and phonopy 4.13 for the interpolation, with our own scripts for the force constants and sums", "known_error": "In our tests of r²SCAN, 11 of 136 crystals with a measured structure had an imaginary mode, and in 7 crystals whose lowest mode was at 20i to 73i cm⁻¹, VASP's lay within 9 cm⁻¹ of it."}, "notes": ["Wavevectors q are in the reciprocal axes of the conventional cell. After ≡ comes the shortest equivalent one.", "The values leave out spin–orbit coupling.", "The remaining notes are on the crystal's structure and ground state.", "The ground state's two gaps alone don't show whether spin–orbit coupling has inverted the bands.", "With spin–orbit coupling a gap in r²SCAN+rVV10 is usually too narrow, unless the bands are inverted, so it needn't be nearer the real one than the gap without."], "caution": "Some of these results are doubtful; see the notes after them.", "structure": {"cell": {"a": 12.58, "b": 13.102, "c": 6.902}, "sites": [["Sb", "16b", 0.1213, 0.1967, 0], ["Se", "8a", 0, 0, 0.0743], ["Se", "16b", 0.0502, 0.1352, 0.6148]], "relaxed_in": "r²SCAN+rVV10", "starting_structure": "a calculated one from the Alexandria database"}, "values": {"conductivity_W_per_m_K": null}, "ground_state": {"method": "r²SCAN+rVV10", "program": "our DFT code", "energy_above_hull_meV_per_atom": 107, "magnetic_order": "none"}, "notes_on_the_results": {"notes": ["No conductivity was calculated, since the Boltzmann equation needs every phonon to be real.", "There are imaginary modes at 5 of the 5 wavevectors that were calculated. The lowest calculated mode is 63i cm⁻¹ at the zone-boundary point q = (0, 0, 1) ≡ (1, 1, 0). It has 69% of its kinetic energy on Se and 31% on Sb. Se moves furthest. So the crystal would distort at 0 K, unless zero-point motion prevents it. Heat can make such a structure stable, which harmonic phonons can't show.", "The remaining notes are on the crystal's structure and ground state.", "The crystal lies 107 meV per atom above another structure of this formula, a measured one (COD 1537807) in space group Pnma, whose strongest bonds, judged by their lengths, form chains.", "In r²SCAN+rVV10, a gap as narrow as this crystal's is often half the real one, or less."]}, "run_times": {"this_property": ["Our DFT code, r²SCAN+rVV10 single point (10 atoms, 6×6×6 k-mesh): 50 s on 4 vCPUs (Intel Xeon).", "Our DFT code, r²SCAN+rVV10 single point, 71 runs: from 16 s (10 atoms, 6×6×6 k-mesh) to 52 s (20 atoms, 108 k-points) on 16 vCPUs (AMD EPYC), summing to 44 min.", "Our DFT code, r²SCAN DFPT permittivity and Born charges with their ground state (10 atoms, 160 k-points, 7×7×7 k-mesh for the density and further k-points of its own for the field's response): 84 s on 16 vCPUs (AMD EPYC).", "phonopy, phonon spectrum and thermal properties from given force constants (10 atoms): 4 s on 4 vCPUs (AMD EPYC).", "phonopy, phonon density of states from given force constants (10 atoms): 2 s on 4 vCPUs (AMD EPYC).", "Together these used 12 vCPU-hours."]}}